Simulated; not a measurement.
{"formula": "NbVP", "space_group": "Pnma", "property": "vacancy", "of": {"defect": "P vacancy", "charge": 0}, "method": {"name": "r²SCAN supercell, relaxed in a fixed cell", "program": "dft", "known_error": "In 25 pure metals the vacancy's energy was 0.3 eV from the measured one on average and up to 1.1 eV off; no alloy or metallic compound was checked, and of magnetic compounds only two oxides, whose O vacancies were 0.3 and 0.9 eV too high."}, "notes": ["It is in a supercell of 48 atoms that repeats every 9.3 Å.", "In the compound the chemical potential of P is at most its element's, and wherever it is lower, the vacancy costs less by as much."], "values": {"formation_energy_with_its_atom_put_in_its_element_eV": 3.85, "the_same_with_no_atom_moved_eV": 4.0, "element_as": "black P (space group Cmce; measured enthalpies usually start from red P or else from white P, which lies higher)", "change_of_net_moment_muB": 0.0}, "structure": {"cell": {"a": 6.39, "b": 3.403, "c": 7.693}, "sites": [["Nb", "4c", 0.039, 0.25, 0.1679], ["V", "4c", 0.1361, 0.25, 0.5573], ["P", "4c", 0.2604, 0.25, 0.8605]], "relaxed_in": "r²SCAN", "starting_structure": "a calculated one from the Materials Project"}, "ground_state": {"method": "r²SCAN", "program": "dft", "energy_above_hull_meV_per_atom": 0, "magnetic_order": "none"}, "notes_on_the_results": {"notes": ["Relaxing moves the nearest atoms: 4 V by 0.06 Å inwards on average; 5 Nb by 0.01 Å outwards.", "A learned potential (PET-OMat) gave DFT its first guess, and found no other low minimum by pushing the atoms around this vacancy."]}, "run_times": {"this_property": ["The learned potential PET-OMat, relaxations of a supercell with a vacancy (47 atoms, 1 defect position): 19 s on 16 vCPUs (AMD EPYC).", "r²SCAN relaxation in a fixed cell, 2 runs (3×3×3 k-mesh): 34 s (48 atoms, 5 steps) and 70 s (47 atoms, 6 steps) on 16 vCPUs (Intel Xeon).", "r²SCAN single point, 5 runs: from 13 s (12 atoms, 864 k-points) to 2.6 min (47 atoms, 6×6×6 k-mesh) on 16 vCPUs, summing to 5.5 min.", "r²SCAN single point (12 atoms, 108 k-points): 7 s on 4 vCPUs (AMD EPYC).", "Together these used 2.0 vCPU-hours.", "Its runs, timed or not, include those on the perfect crystal, but not any shared ones behind its element's energy."]}}